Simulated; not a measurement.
{"formula": "PdSn2", "space_group": "I4_1/acd", "property": "surface energy and work function", "of": {"face": "(1 0 1)", "terminations": ["Sn, with 2 Sn at 0.21 Å and Pd at 0.63 Å beneath it as cut", "Sn, with Pd at 0.63 Å beneath it as cut"]}, "method": {"name": "r²SCAN on a slab", "program": "dft", "known_error": "In our r²SCAN tests, work functions were 0.2 eV too low on average and up to 0.7 (37 faces of 16 crystals), and five elements' mean surface energies within 21% of measurement; compounds' are untested."}, "notes": ["The surface stress is rough: in our test on one face of a metal, it went from 0.8 to 1.9 N/m with the mesh and the thickness.", "The cut isn't flat, but goes round some atoms.", "The cut breaks 19.3 Pd–Sn (2.83 to 2.85 Å) and 19.3 Sn–Sn (3.18 to 3.48 Å) bonds per nm², for the two new faces together.", "The slab's two sides differ, so its energy and stress are their means, and any pair of numbers is in the order of the terminations.", "The slab is bare and stoichiometric. A learned potential (PET-OMat) chose its cut and starting positions, from which r²SCAN relaxed it, with its middle held. A reconstruction may have been missed, and no other thickness was tried.", "The values leave out spin–orbit coupling.", "The remaining notes are on the crystal's structure and ground state.", "A real form can lie above another if it is made at high pressure or temperature. DFT can also misrank two forms, as r²SCAN puts rutile above anatase, and hcp Co above bcc."], "structure": {"origin_choice": 2, "cell": {"a": 6.531, "c": 24.566}, "sites": [["Pd", "16d", 0, 0.25, 0.3166], ["Sn", "16e", 0.2508, 0, 0.25], ["Sn", "16f", 0.159, 0.409, 0.125]], "relaxed_in": "r²SCAN", "starting_structure": "a measured one from the Crystallography Open Database", "slab": {"atoms": 48, "thickness_A": 12.6, "surface_cell": {"a": 6.53, "b": 13.12, "gamma": 104.4}}}, "values": {"mean_surface_energy_J_per_m2": 0.7, "work_function_eV": [4.36, 4.39], "mean_tensile_surface_stress_averaged_over_directions_N_per_m": 0.5, "outer_atoms_move_out_from_slab_middle_A": [{"Sn": -0.12}, {"Sn": -0.2}]}, "ground_state": {"method": "r²SCAN", "program": "dft", "energy_above_hull_meV_per_atom": 7, "magnetic_order": "none"}, "notes_on_the_results": {"notes": ["Another cut of this face gives 0.73 J/m², as the mean of its two sides.", "The remaining notes are on the crystal's structure and ground state.", "The crystal lies 7 meV per atom above another structure of this formula, one built by analogy with a form of PtSn₂, in space group Fm-3m."]}, "run_times": {"this_property": ["The learned potential PET-OMat, first guess at the structure, which DFT may not use (24 atoms): 9 s on 4 vCPUs (AMD EPYC).", "The learned potential PET-OMat, screening and relaxations of candidate slabs, 4 runs: from 52 s (at most 112 atoms, 1 face) to 5.7 min (at most 112 atoms, 12 faces) on 16 vCPUs (AMD EPYC), summing to 12 min.", "r²SCAN relaxation in a fixed cell, 6 runs (cell with vacuum): from 39 s (24 atoms, 36 k-points, 4 steps) to 5.4 min (96 atoms, 9 k-points, 9 steps) on 16 vCPUs (AMD EPYC), summing to 16 min.", "r²SCAN single point, 10 runs: from 35 s (24 atoms, 81 k-points, cell with vacuum) to 5.2 min (96 atoms, 25 k-points, cell with vacuum) on 16 vCPUs (AMD EPYC), summing to 25 min.", "Together these used 14 vCPU-hours.", "These runs were for 6 cuts of its faces together."]}}